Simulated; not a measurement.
{"formula": "Sr5Si3", "space_group": "I4/mcm", "property": "core-level shift in X-ray photoemission", "of": {"line": "Si 2p", "reference": "silicon, in space group 227"}, "method": {"name": "r²SCAN without spin–orbit coupling, with a core electron lifted to the Fermi level on one atom in a supercell of 64 atoms, and the valence electrons relaxed (ΔSCF). Our own script subtracts the reference crystal's result", "program": "VASP 6.6.1, with our DFT code and pydefect 0.10.1 for a charged supercell's images", "known_error": "In our tests on 43 lines of metals it missed the measured shifts by 0.3 eV on average, and Pd's and Pt's in intermetallics were about 0.6 too high."}, "notes": ["The reference is counted from its valence band's top, so the shift is higher than it would be from its Fermi level, by up to its gap. The reference's hole is corrected for its periodic images, and that is subtracted with it.", "The sites of Si are numbered as the structure lists them, and a value without a site is the mean over its atoms.", "A positive shift is a higher binding energy than the reference's. The initial-state part is from the level's depth in the ground state, and the screening part is positive where the hole is screened less well than in the reference. Satellites, vibrations and surfaces are left out.", "The level's depth is from the crystal's own cell, and the screening part from two runs of the supercell with the same settings, with the hole and without. There the hole's atom is a species of its own, and the others may have softer PAW files.", "The reference was calculated at its measured structure."], "structure": {"cell": {"a": 8.096, "c": 15.789}, "sites": [["Sr", "4c", 0, 0, 0], ["Sr", "16l", 0.181, 0.681, 0.1398], ["Si", "4a", 0, 0, 0.25], ["Si", "8h", 0.3926, 0.8926, 0]], "relaxed_in": "r²SCAN", "starting_structure": "a measured one from the Crystallography Open Database"}, "values": {"binding_energy_from_the_fermi_level_eV": 97.62, "binding_energy_shift_eV": -1.17, "initial_state_part_eV": -0.68, "screening_part_eV": -0.48, "binding_energy_from_the_fermi_level_by_site_eV": {"Si1": 97.66, "Si2": 97.6}, "binding_energy_shift_by_site_eV": {"Si1": -1.13, "Si2": -1.19}, "initial_state_part_by_site_eV": {"Si1": -0.51, "Si2": -0.77}, "screening_part_by_site_eV": {"Si1": -0.62, "Si2": -0.41}, "counted_from": "the Fermi level", "reference_counted_from": "the valence band's top"}, "ground_state": {"method": "r²SCAN", "program": "our DFT code", "energy_above_hull_meV_per_atom": 2, "magnetic_order": "none"}, "run_times": {"this_property": ["Our DFT code, r²SCAN DFPT permittivity and Born charges with their ground state (2 atoms, 9×9×9 k-mesh, further k-points of its own for the field's response): 3 s on 4 vCPUs (AMD EPYC).", "pydefect, image-charge correction: 2 s on 4 vCPUs (AMD EPYC).", "Its runs, timed or not, include those on its reference."]}}